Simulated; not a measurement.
{"formula": "Cu2HgSiSe4", "space_group": "I-42m", "property": "piezoelectric response", "method": {"name": "r²SCAN, from the Berry phases and stresses of strained cells, the Born charges and the vibrations at Γ, at 0 K", "program": "dft", "known_error": "In our tests of r²SCAN on three crystals like wurtzite, d₃₃ was 2 to 20% from the measured one, and a soft crystal's coefficients, or those whose electrons' and atoms' parts largely cancel, can be much further off."}, "notes": ["The coefficients are the independent ones of one domain, in Voigt's notation, with x along a and y in the plane of a and b. e is for a held strain, and d for a free crystal.", "The values leave out spin–orbit coupling.", "The remaining notes are on the crystal's structure and ground state.", "The ground state's two gaps alone don't show whether spin–orbit coupling has inverted the bands.", "r²SCAN puts Cu's and Ag's filled d levels too high, so such a compound's gap is typically 0.6 to 1.1 eV too narrow, and can close."], "caution": "Some of these results are doubtful; see the notes after them.", "values": {"largest_longitudinal_e_C_per_m2": null, "largest_longitudinal_d_pC_per_N": null, "largest_shear_d_pC_per_N": null, "size_of_hydrostatic_d_pC_per_N": null, "largest_longitudinal_g_mV_m_per_N": null, "largest_thickness_coupling_k2_percent": null, "largest_shear_thickness_coupling_k2_percent": null, "largest_clamped_film_e31f_C_per_m2": null, "largest_harvesting_figure_GPa": null, "e_C_per_m2": null, "d_pC_per_N": null}, "structure": {"cell": {"a": 5.754, "c": 10.881}, "sites": [["Cu", "4d", 0, 0.5, 0.25], ["Hg", "2a", 0, 0, 0], ["Si", "2b", 0, 0, 0.5], ["Se", "8i", 0.2211, 0.2211, 0.3674]], "relaxed_in": "r²SCAN", "starting_structure": "a calculated one from the Alexandria database"}, "ground_state": {"method": "r²SCAN", "program": "dft", "energy_above_hull_meV_per_atom": 0, "magnetic_order": "none"}, "notes_on_the_results": {"notes": ["The numbers that follow are only as calculated, and are too unsure to count as results. In r²SCAN the least direct gap is only 0.23 eV, which is too small for us to rely on the response to a field. The response to a field didn't converge with the k-points. The DFT code puts the error of ε∞ at 5.9.", "Piezoelectric stress coefficients, with x along a and y in the plane of a and b: e₁₄ = −0.39 and e₃₆ = 0.02 C/m². Strain coefficients, for a free crystal, as calculated but too unsure to count: d₁₄ = −11.3 and d₃₆ = 0.7 pC/N.", "Elastic constants, with the atoms free and no field: C₁₁ = 90.3, C₁₂ = 57.0, C₁₃ = 56.3, C₃₃ = 82.7, C₄₄ = 34.8 and C₆₆ = 37.4 GPa.", "The longitudinal e is largest in size along (x, y, z) = (0.58, 0.58, 0.58), at −0.29 C/m². Of that, +0.83 comes from the electrons with the atoms held, and −1.12 from the atoms' shifts.", "A plate's most nearly longitudinal thickness vibration has a coupling k² of up to 0.5%, with the plate's normal along (x, y, z) = (0.57, 0.57, 0.59). Along it, the static permittivity with the cell held is 16.9, and the stiffness against stretching is 114 GPa. A shear thickness vibration's k² is up to 2.7%, with the normal along the lattice's [110].", "In a film that its substrate holds in the plane, the transverse coefficient e₃₁,f, which is the charge on its faces for a stretch in the plane, is up to 0.39 C/m² in size, with the film's normal along a. The harvesting figure e₃₁,f²/ε is up to 1.0 GPa, with the normal along (x, y, z) = (0.52, 0.52, 0.68), where the film's relative permittivity is 16.5.", "In size, the largest longitudinal d is 4.2 pC/N, along (x, y, z) = (0.58, 0.58, 0.58). The largest voltage coefficient g of a plate with electrodes on its faces, which is d over the free crystal's permittivity, both along its normal, is 27.7 mV m/N, along (x, y, z) = (0.56, 0.56, 0.61). The largest shear coefficient of any cut is 11.3 pC/N in size, with the field along a, and the shear in the plane normal to the field. The crystal isn't polar, so an equal pressure on all sides gives no polarisation.", "The electrons' and the atoms' parts largely cancel, so e and the figures that follow from it are rough."]}, "run_times": {"this_property": ["r²SCAN DFPT Γ-point phonons, permittivity and Born charges with their ground state (8 atoms, 200 k-points, 800-point k-mesh for the field's response in a reduced basis): 15 min on 16 vCPUs (AMD EPYC).", "r²SCAN DFPT permittivity and Born charges with their ground state (8 atoms, 864 k-points, 1,728-point k-mesh for the field's response in a reduced basis): 14 min on 16 vCPUs (AMD EPYC).", "r²SCAN single point with Berry-phase polarisation, 3 runs (8 atoms, 8×8×8 k-mesh): 1.7 to 2.3 min each on 4 vCPUs (Intel Xeon), summing to 6.2 min.", "r²SCAN single point with Berry-phase polarisation, 2 runs (8 atoms, 8×8×8 k-mesh): 50 to 62 s each on 16 vCPUs (Intel Xeon).", "Together these used 8.6 vCPU-hours."]}}